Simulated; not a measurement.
{"formula": "Ta4Mn3Co", "space_group": "Pmmm", "property": "plasma frequency and Fermi velocity", "method": {"name": "r²SCAN", "program": "The DFT code and BoltzTraP2 26.3.1", "known_error": "In our tests on 28 metals, its plasma frequencies missed the measured ones by 13% in the median and were mostly too high, most of all in the magnets Fe and FeSn, at 1.7 and 2.6 times the measured."}, "notes": ["BoltzTraP2 interpolated the bands from 306 irreducible k-points. The sums over the Fermi surface are at 300 K, without spin–orbit coupling. The plasma frequency is Drude's, unscreened. All electrons are taken to have one mean free path λ, which isn't calculated. Correlations that make electrons heavier are left out.", "These are the figures of the magnetic order that is given, and can change much with that order.", "The remaining notes are on the crystal's structure and ground state.", "r²SCAN puts the magnetic metals Cr, Fe and Co too low in energy beside many of their compounds, so one that has been made can seem unstable, most of all where that element is among its competing phases.", "r²SCAN can give a metal moments that are too large, or that the real one lacks, and can choose the wrong order."], "structure": {"cell": {"a": 3.05, "b": 4.32, "c": 8.626}, "sites": [["Ta", "1a", 0, 0, 0], ["Ta", "1c", 0, 0, 0.5], ["Ta", "2r", 0, 0.5, 0.2479], ["Mn", "1f", 0.5, 0.5, 0], ["Mn", "2s", 0.5, 0, 0.2505], ["Co", "1h", 0.5, 0.5, 0.5]], "relaxed_in": "r²SCAN", "starting_structure": "a calculated one from the Alexandria database"}, "values": {"plasma_frequency_eV": 4.06, "rms_fermi_velocity_1e5_m_per_s": 5.58, "resistivity_times_mean_free_path_1e-16_ohm_m2": 17.4, "lowest_plasma_frequency_eV": 3.69, "highest_plasma_frequency_eV": 4.26, "resistivity_times_mean_free_path_along_best_axis_1e-16_ohm_m2": 15.7, "resistivity_times_mean_free_path_along_worst_axis_1e-16_ohm_m2": 22.1, "spin_polarisation_of_current_percent": -6}, "ground_state": {"method": "r²SCAN", "program": "dft", "energy_above_hull_meV_per_atom": 19, "magnetic_order": "ferromagnetic"}, "notes_on_the_results": {"notes": ["The plasma frequency is 4.26 eV along a, 4.20 along b and 3.69 along c, with a root mean square of 4.06.", "The resistivity times λ is 15.7 × 10⁻¹⁶ Ω m² along b, 15.8 along a and 22.1 along c, with a harmonic mean of 17.4.", "The mean plasma frequency is 2.78 eV for the majority spin and 2.96 eV for the minority spin, which add in squares. In these sums the two spins have 0.18 and 0.11 states per eV and atom, with root-mean-square velocities of 4.79 and 6.73 × 10⁵ m/s. With one relaxation time, the current's spin polarisation is 6%, in favour of the minority spin."]}, "run_times": {"this_property": ["r²SCAN single point with band energies, 3 runs (8 atoms, 768 k-points, spin-polarised): from 16 s (bands at 120 k-points) to 24 s (bands at 320 k-points) on 16 vCPUs (AMD EPYC), summing to 60 s.", "BoltzTraP2, band interpolation and Boltzmann transport, 2 runs (8 atoms, 15 bands): 9 s (120 irreducible k-points) and 11 s (306 irreducible k-points) on 4 vCPUs (AMD EPYC).", "Together these used 17 vCPU-minutes."]}}